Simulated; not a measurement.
{"formula": "MoMnGaC", "space_group": "P-6m2", "property": "relaxed structure and formation energy", "method": {"name": "r²SCAN", "program": "dft", "known_error": "On magnetic metals in our tests, it missed measured formation enthalpies by 0.08 eV per atom and volumes by 2% on average. Its competing phases and elements may have used any of our builds. Put on one zero, their energies agreed within 0.13 meV per atom in nine of ten, but about one magnetic run in fifty ended in another state."}, "notes": ["A learned potential took the relaxation's first steps, and DFT finished it. No distortion of lower symmetry was looked for, except any that an order of spins or orbitals brings, so the crystal may be unstable against one.", "The hull is built from a list of measured and predicted phases of these elements, in the same method. Most of those were relaxed by a learned potential and then loosely by DFT, which in a few left the potential's cell as it was.", "In our tests the cohesive energies of 22 transition metals missed by 0.4 eV per atom on average, and a compound carries its elements' errors in proportion.", "The states at the Fermi level are averaged over about 0.1 eV.", "A label such as Ga1 counts that element's sites, in the structure's order.", "Our list of phases has no other structure of this formula, so none was compared.", "r²SCAN can give a metal moments that are too large, or that the real one lacks, and can choose the wrong order."], "values": {"formation_energy_eV_per_atom": -0.132, "energy_above_hull_meV_per_atom": 65, "cohesive_energy_eV_per_atom": 4.96, "band_gap_eV": 0.0, "states_at_fermi_level_per_eV_per_atom": 0.54, "unenhanced_sommerfeld_coefficient_mJ_per_K2_per_mol_of_atoms": 1.27, "density_g_per_cm3": 7.82, "volume_Å3_per_atom": 12.35, "magnetic_order": "antiferromagnetic", "kind_of_order_is_decided_in_this_method": true, "net_moment_μB_per_formula_unit": 0.0, "dimensions_of_bonding": 3, "is_polar": false, "nearest_neighbours_Å": {"Mn–C": 2.0, "Mo–C": 2.11, "Mn–Ga": 2.66, "Mo–Ga": 2.76}, "neighbours": {"Mo": "3 C at 2.11 Å, 3 Ga at 2.76 Å, 3 Mn at 2.83 Å and 6 Mo at 2.98 Å", "Mn": "3 C at 2.00 Å, 3 Ga at 2.66 Å, 3 Mo at 2.83 Å and 6 Mn at 2.98 Å", "Ga1": "6 Mn at 2.66 Å and 6 Ga at 2.98 Å [anticuboctahedron]", "Ga2": "6 Mo at 2.76 Å and 6 Ga at 2.98 Å [anticuboctahedron]", "C": "3 Mn at 2.00 Å and 3 Mo at 2.11 Å [CMn₃Mo₃ octahedron, angles 87 to 97°]"}, "lowest_mixture_of_other_formulas": [{"formula": "MoC", "space_group": "P-6m2", "share_of_atoms": 0.5, "formation_energy_eV_per_atom": -0.159, "structure_is_from": "the Materials Project"}, {"formula": "MnGa", "space_group": "P4/mmm", "share_of_atoms": 0.5, "formation_energy_eV_per_atom": -0.236, "structure_is_from": "the Materials Project"}], "energy_above_that_mixture_meV_per_atom": 65}, "structure": {"cell": {"a": 2.981, "c": 12.835}, "sites": [["Mo", "2g", 0, 0, 0.3323], ["Mn", "2h", "1/3", "2/3", 0.1577], ["Ga", "1a", 0, 0, 0], ["Ga", "1d", "1/3", "2/3", 0.5], ["C", "2i", "2/3", "1/3", 0.2366]], "relaxed_in": "r²SCAN", "before_relaxation": {"source": "a calculated one from the Open Quantum Materials Database", "space_group": "P-6m2", "cell": {"a": 3.003, "c": 12.612}, "sites": [["Mo", "2g", 0, 0, 0.3295], ["Mn", "2h", "1/3", "2/3", 0.1578], ["Ga", "1a", 0, 0, 0], ["Ga", "1d", "1/3", "2/3", 0.5], ["C", "2i", "2/3", "1/3", 0.2312]]}}, "notes_on_the_results": {"notes": ["Through its 3 C, Mo shares edges with 3 Mn, and corners with 6 Mo (Mo–C–Mo 90°) and 3 Mn. Through its 3 C, Mn shares edges with 3 Mo, and corners with 3 Mo and 6 Mn (Mn–C–Mn 97°). That count leaves out Ga.", "The formation energy is relative to bcc Mo, antiferromagnetic δ-Mn (lower in r²SCAN than its usual form), α-Ga and graphite."]}, "run_times": {"relaxation_and_ground_state": ["The learned potential PET-OMat, first guess at the structure, which DFT may not use (8 atoms): 7 s on 4 vCPUs (Intel Xeon).", "r²SCAN single point, 13 runs: from 7 s (8 atoms, 432 k-points, light settings) to 1.7 min (8 atoms, 1,156 k-points, spin-polarised) on 4 vCPUs, summing to 6.1 min.", "r²SCAN single point, 9 runs (spin-polarised): from 7 s (16 atoms, 216 k-points, light settings) to 23 s (32 atoms, 144 k-points, light settings) on 16 vCPUs (AMD EPYC), summing to 2.2 min.", "r²SCAN relaxation, 4 runs (spin-polarised): from 11 s (8 atoms, 507 k-points, 6 steps) to 62 s (32 atoms, 100 k-points, 7 steps) on 16 vCPUs (AMD EPYC), summing to 2.3 min.", "r²SCAN relaxation (8 atoms, 441 k-points, 6 steps): 18 s on 4 vCPUs (AMD EPYC).", "r²SCAN single point with band energies (8 atoms, 1,156 k-points, bands at 259 k-points, spin-polarised): 20 s on 16 vCPUs (AMD EPYC).", "Together these used 1.7 vCPU-hours."]}}